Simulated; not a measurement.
{"material": "amorphous Si₆₀K₂₁Ca₁₉ oxide", "nominal_atomic_percent": {"Ca": 7.62, "K": 8.42, "O": 59.92, "Si": 24.05}, "how_its_cells_were_made": "The learned potential PET-MAD-S 1.6 cooled 6 melts of about 99 atoms (starting temperature 3400 to 4200 K) at 75 to 92 K/ps, with its pressure corrected to DFT's, to 45% of their starting temperature, and then to 300 K in a few ps. VASP, in r²SCAN+rVV10 without spin, then relaxed each glass's atoms and volume at 0 K. Springs kept the hot anions from pairing. So fast a quench leaves more disorder than a real glass has, and the composition may really crystallise or unmix.", "cell": "Number 5 of 6. One cell's values scatter about the glass's.", "atoms_in_the_cell": {"Ca": 8, "K": 8, "O": 60, "Si": 24}, "structure": {"method": "A learned potential's quench, last relaxed in r²SCAN+rVV10 by our DFT code.", "cubic_cell_side_angstrom": 11.647, "positions_angstrom": {"Ca": [[9.55, 8.73, 8.39], [8.13, 8.47, 11.62], [6.85, 6.66, 8.07], [9.65, 5.06, 6.02], [4.62, 4.44, 2.57], [0.7, 5.55, 3.77], [7.45, 3.04, 7.99], [0.63, 9.79, 7.75]], "K": [[2.32, 1.95, 8.47], [11.48, 9.34, 3.07], [7.91, 8.89, 5.17], [11.58, 7.0, 11.01], [5.32, 10.6, 2.67], [5.47, 6.39, 11.23], [5.67, 2.78, 11.05], [3.93, 7.01, 5.38]], "O": [[3.04, 8.62, 1.18], [2.65, 6.3, 10.35], [9.58, 7.31, 6.47], [0.28, 6.22, 6.1], [10.2, 8.97, 0.48], [6.61, 11.35, 8.24], [7.18, 8.82, 7.7], [1.95, 2.07, 5.46], [2.16, 7.4, 3.47], [0.05, 8.93, 5.76], [8.1, 9.88, 9.93], [2.75, 11.13, 1.8], [9.05, 4.44, 2.12], [10.54, 11.58, 0.03], [10.89, 2.55, 0.68], [0.93, 9.95, 0.31], [5.5, 5.03, 4.56], [9.96, 10.69, 7.15], [4.97, 0.61, 6.35], [4.37, 2.17, 4.26], [1.76, 11.41, 4.24], [2.08, 6.16, 1.22], [5.76, 8.35, 3.89], [7.3, 5.04, 6.67], [6.49, 4.13, 1.4], [8.78, 1.37, 6.02], [8.49, 7.01, 9.66], [10.66, 7.06, 4.05], [1.17, 1.48, 11.47], [9.12, 11.22, 4.51], [4.01, 11.22, 8.6], [8.17, 5.91, 0.24], [3.41, 10.45, 11.0], [11.3, 0.74, 5.49], [6.3, 2.87, 5.91], [0.33, 4.93, 8.36], [3.05, 8.68, 9.08], [10.01, 4.89, 10.21], [7.35, 4.61, 9.67], [6.29, 8.49, 1.25], [2.34, 1.91, 2.8], [11.47, 2.82, 9.67], [5.34, 1.97, 8.6], [2.35, 6.5, 7.71], [2.65, 4.23, 3.94], [0.05, 7.57, 8.43], [10.66, 3.96, 4.18], [8.9, 2.0, 3.33], [8.08, 4.15, 4.48], [6.68, 0.86, 4.3], [3.81, 4.38, 0.26], [5.53, 9.43, 9.73], [4.77, 6.64, 8.74], [1.18, 4.3, 11.35], [9.66, 3.69, 7.85], [0.28, 0.44, 2.18], [4.5, 6.73, 2.18], [7.15, 6.39, 2.56], [1.69, 11.57, 6.98], [11.18, 9.84, 9.73]], "Si": [[6.7, 4.4, 5.33], [1.8, 0.4, 2.76], [5.98, 7.57, 2.53], [2.53, 5.22, 11.59], [0.72, 6.36, 7.68], [2.49, 10.02, 0.61], [10.92, 7.56, 5.56], [0.38, 2.92, 11.19], [6.91, 9.87, 8.88], [7.68, 5.15, 1.63], [8.31, 1.01, 4.46], [4.01, 9.92, 9.58], [10.71, 4.08, 8.95], [5.54, 1.62, 5.23], [3.26, 7.01, 8.97], [2.77, 2.68, 4.2], [9.29, 3.6, 3.48], [8.49, 5.53, 10.31], [1.26, 0.56, 5.62], [2.93, 7.28, 2.11], [11.03, 10.04, 11.28], [5.23, 0.51, 7.99], [9.9, 0.07, 5.98], [11.48, 1.0, 0.74]]}}, "density": {"method": "The volume that VASP's r²SCAN+rVV10 gave after the learned potential's quench.", "known_error": "It was 4% from the measured density (root mean square) in 45 oxide glasses and dense films.", "g_per_cm3": 2.38}, "thermal_conductivity": {"method": "Calculated by the harmonic theory of Allen and Feldman, in r²SCAN+rVV10 without spin, by our plane-wave PAW DFT code. That relaxed the cell's atoms again at its volume, to 0.003 eV/Å, and found its force constants by perturbation theory, at 500 eV and Γ. They were interpolated to 4×4×4 wavevectors, with the long-ranged forces of the Born charges. A mode's diffusivity sums its couplings to the others by the heat flux, and we gave that sum's delta function a Gaussian's standard deviation of 1.3 meV, which is four spacings of the lower half of the modes. The modes have Bose–Einstein statistics, and the structure is frozen at every temperature. Anharmonicity, the long free paths of sound waves, any electrons' heat and a film's interfaces are left out.", "known_error": "It usually reads low, and it failed its check on films. For about 55 bulk oxide glasses at room temperature, it gave a median 0.8 of the measured value, and 0.65 to 1.1 for eight in ten. About a quarter of those were measured as diffusivities, which we multiplied by our own heat capacities. For 19 oxide and nitride films the median was 0.8 too, but that range was 0.5 to 1.6, and it predicted the changes between one laboratory's films no better than assuming none. In–Zn and In–Ga–Zn oxides read 0.45 to 0.75, and no oxide of Hf or Zr could be checked. Other temperatures are nearly unchecked, and the cold values can be much lower still, as Si₃N₄'s was at 100 K.", "at_300_k_w_per_m_k": 0.636, "along_x_y_and_z_at_300_k_w_per_m_k": [0.69, 0.619, 0.597], "by_temperature_w_per_m_k": {"100 K": 0.364, "150 K": 0.477, "200 K": 0.549, "250 K": 0.599, "300 K": 0.636, "400 K": 0.686, "500 K": 0.717, "600 K": 0.738}}, "dielectric_response": {"method": "Perturbation theory in r²SCAN+rVV10 by our DFT code, on a shifted 2×2×2 mesh, with the ions' part from the harmonic modes at Γ. One soft mode can dominate that part in a cell.", "known_error": "These weren't themselves checked against measurements. In 356 oxide cells both constants were a median 2% above those of a method in VASP, whose static constant erred by about 25% against measured oxides. That one was 1.6 to 1.8 times too high for five of nine films with much La or Zr, and only 0.4 to 0.6 of the four highest measured constants, those of Nb₂O₅, SrTa₂O₆, LaLuO₃ and a bismuth borate.", "electronic_dielectric_constant": 2.3, "static_dielectric_constant": 5.66, "mean_born_charges_e": {"Ca": 2.25, "K": 1.16, "O": -1.65, "Si": 3.0}}, "run_times": ["r²SCAN+rVV10 relaxation, perturbation theory with a field and Allen–Feldman sums in our DFT code (100 atoms): 514 s on 16 vCPUs (AMD EPYC)."]}